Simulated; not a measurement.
{"formula": "Mg4Te3Se", "space_group": "R3m", "property": "relaxed structure and formation energy", "method": {"name": "r²SCAN+rVV10", "program": "dft", "known_error": "On compounds with a large volume per atom in our tests, it missed measured formation enthalpies by 0.06 eV per atom and volumes by 1.7% on average. Its competing phases and elements may have used one too. Put on one zero, their energies agreed within 0.13 meV per atom in nine of ten, but about one magnetic run in fifty ended in another state."}, "notes": ["A learned potential took the relaxation's first steps, and DFT finished it. No distortion of lower symmetry was looked for, except any that an order of spins or orbitals brings, so the crystal may be unstable against one.", "The values with spin–orbit coupling rest on a further run, with no atom moved. All the others leave it out.", "The hull is built from a list of measured and predicted phases of these elements, in the same method. Most of those were relaxed by a learned potential and then loosely by DFT, which in a few left the potential's cell as it was.", "A label such as Mg1 counts that element's sites, in the structure's order.", "The formation energy is relative to hcp Mg, trigonal Te and trigonal Se.", "The gap in r²SCAN+rVV10 is typically 20 to 30% too narrow, by our tests.", "With spin–orbit coupling a gap in r²SCAN+rVV10 is usually too narrow, so it needn't be nearer the real one than the gap without."], "values": {"formation_energy_eV_per_atom": -1.115, "energy_above_hull_meV_per_atom": 26, "cohesive_energy_eV_per_atom": 3.3, "band_gap_eV": 2.57, "gap_is_direct": true, "least_direct_gap_eV": 2.57, "density_g_per_cm3": 3.69, "volume_Å3_per_atom": 31.44, "magnetic_order": "none", "formation_energy_with_spin_orbit_eV_per_atom": -1.107, "band_gap_with_spin_orbit_eV": 2.31, "least_direct_gap_with_spin_orbit_eV": 2.31, "dimensions_of_bonding": 3, "is_polar": true, "nearest_neighbours_Å": {"Mg–Se": 2.57, "Mg–Te": 2.76}, "neighbours": {"Mg1": "3 Se at 2.67 Å and 1 Te at 2.79 Å [MgSe₃Te tetrahedron, angles 105 to 114°]", "Mg2 and Mg3": "4 Te at 2.76 to 2.78 Å [MgTe₄ tetrahedron]", "Mg4": "1 Se at 2.57 Å and 3 Te at 2.76 Å [MgSeTe₃ tetrahedron]", "Te1, Te2 and Te3": "4 Mg at 2.76 to 2.79 Å", "Se": "4 Mg (1 at 2.57 and 3 at 2.67 Å)"}, "lowest_mixture_of_other_formulas": [{"formula": "MgTe", "space_group": "P6_3mc", "share_of_atoms": 0.75, "formation_energy_eV_per_atom": -1.029, "structure_is_from": "the Materials Project"}, {"formula": "MgSe", "space_group": "Fm-3m", "share_of_atoms": 0.25, "formation_energy_eV_per_atom": -1.473, "structure_is_from": "the Materials Project"}], "energy_above_that_mixture_meV_per_atom": 26}, "structure": {"cell": {"a": 4.46, "c": 43.801}, "sites": [["Mg", "3a", 0, 0, 0], ["Mg", "3a", 0, 0, 0.247], ["Mg", "3a", 0, 0, 0.4941], ["Mg", "3a", 0, 0, 0.741], ["Te", "3a", 0, 0, 0.1835], ["Te", "3a", 0, 0, 0.4305], ["Te", "3a", 0, 0, 0.9364], ["Se", "3a", 0, 0, 0.6824]], "relaxed_in": "r²SCAN+rVV10", "before_relaxation": {"source": "a calculated one from the Alexandria database", "space_group": "R3m", "cell": {"a": 4.512, "c": 44.299}, "sites": [["Mg", "3a", 0, 0, 0], ["Mg", "3a", 0, 0, 0.247], ["Mg", "3a", 0, 0, 0.4941], ["Mg", "3a", 0, 0, 0.7412], ["Te", "3a", 0, 0, 0.1835], ["Te", "3a", 0, 0, 0.4306], ["Te", "3a", 0, 0, 0.9364], ["Se", "3a", 0, 0, 0.6825]]}}, "notes_on_the_results": {"notes": ["Through its 1 Te and 3 Se, Mg1 shares corners with 12 Mg (Mg–Se/Te–Mg 105 to 114°). Through their 4 Te, Mg2 and Mg3 each share corners with 12 Mg (Mg–Te–Mg 108 to 111°). Through its 3 Te and 1 Se, Mg4 shares corners with 12 Mg (Mg–Se/Te–Mg 105 to 111°).", "Another structure of this formula, one from the Materials Project in space group P-4m2, lies 7 meV per atom below the crystal. That structure has a formation energy of −1.121 eV per atom and 31.4 Å³ per atom, and is listed with 8 atoms in its primitive cell. On its own mesh of k-points, that structure's gap is 2.8 eV in r²SCAN+rVV10.", "No moments survive from a start with parallel spins.", "The band gap is direct, at Γ."]}, "run_times": {"relaxation_and_ground_state": ["The learned potential PET-MAD, first guess at the structure, which DFT may not use (8 atoms): 12 s on 4 vCPUs (Intel Xeon).", "r²SCAN+rVV10 single point, 3 runs (8 atoms): from 11 s (49 k-points, spin-polarised) to 25 s (169 k-points) on 4 vCPUs, summing to 49 s.", "r²SCAN+rVV10 relaxation (8 atoms, 49 k-points, 4 steps): 11 s on 4 vCPUs (AMD EPYC).", "r²SCAN+rVV10 single point with band energies, 2 runs (8 atoms, 49 k-points): 9 s (bands at 8 k-points) and 15 s (bands at 41 k-points) on 4 vCPUs (AMD EPYC).", "r²SCAN+rVV10+SOC single point with band energies (8 atoms, 25 k-points, bands at 6 k-points): 14 s on 4 vCPUs (AMD EPYC).", "r²SCAN+rVV10+SOC single point with band energies (8 atoms, 25 k-points, with a search for the band edges over many further k-points): 9 s on 16 vCPUs (AMD EPYC).", "Together these used 9.7 vCPU-minutes."]}}